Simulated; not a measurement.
{"formula": "SrPuN2", "space_group": "P6_3/mmc", "property": "refractive index and optical absorption", "method": {"name": "r²SCAN by independent particles, moved to HSE06's gap, without excitons, local fields, phonons or spin–orbit coupling", "program": "dft", "known_error": "In our test on PbTe, whose gap spin–orbit coupling nearly closes, this method falsely made it a solar cell of 28% efficiency."}, "notes": ["Spin–orbit coupling, which is left out, splits a partly filled f shell, and may change the gap and this spectrum markedly.", "The onsets share the error of HSE06's gap. We have no test on such magnets, and in our tests on four magnetic dioxides of actinides HSE06 missed the measured gap by 0.3 eV on average.", "The remaining notes are on the crystal's structure and ground state.", "A partly filled 5f shell has several states in r²SCAN, and a calculation can end in one that is up to 0.1 eV per atom above the lowest, with another gap and another ranking of the magnetic orders.", "r²SCAN puts the filled 5f levels of plutonium too high and the empty ones too low, so the real gap may be much wider than r²SCAN's.", "With spin–orbit coupling a gap in r²SCAN is usually too narrow, so it needn't be nearer the real one than the gap without.", "r²SCAN can choose the wrong magnetic order, or give one to a crystal that really has none."], "caution": "Some of these results are doubtful; see the notes after them.", "values": {"refractive_index_at_long_wavelengths": 3.05, "electronic_permittivity": 9.31, "refractive_index_at_589_nm": 3.63, "refractive_index_at_589_nm_by_polarisation": {"across c": 4.08, "along c": 2.51}, "birefringence_at_long_wavelengths": 0.047, "birefringence_at_589_nm": 1.567, "abbe_number": null, "onset_of_direct_absorption_at_1_per_μm_eV": 1.19, "onset_above_band_gap_eV": 0.0, "onset_of_direct_absorption_at_10_per_μm_eV": 1.88, "direct_absorption_at_589_nm_per_μm": 23, "efficiency_of_an_ideal_solar_cell_0.5_μm_thick_by_direct_absorption_percent": 33.3}, "structure": {"cell": {"a": 3.578, "c": 11.875}, "sites": [["Sr", "2c", "1/3", "2/3", 0.25], ["Pu", "2a", 0, 0, 0], ["N", "4f", "1/3", "2/3", 0.6]], "relaxed_in": "r²SCAN", "starting_structure": "a calculated one from the Alexandria database"}, "ground_state": {"method": "r²SCAN", "program": "dft", "energy_above_hull_meV_per_atom": 8, "magnetic_order": "ferromagnetic"}, "notes_on_the_results": {"notes": ["Spin–orbit coupling takes much of r²SCAN's gap, so this spectrum, which lacks it, may be far from the real one.", "Every transition is moved up by 0.80 eV, which makes the least direct gap 1.19 eV, as in HSE06. That is also its band gap.", "The transition across r²SCAN's least direct gap, at M, is weak: its Kane energy 2|p|²/m is 0.28 eV, as a mean over polarisations (0.00 across c and 0.84 along c). The first transition at that point whose mean Kane energy is 1 eV or more lies 2.96 eV higher.", "Some polarisation reaches 1 per μm at 1.19 eV, and at 1.56 eV all of them do, a spread of 0.36 eV. By axis, it is first reached at 1.56 eV across c and 1.19 eV along c.", "Up to 8 eV, the mean ε₂, smoothed by 0.1 eV, has peaks of 9.1 at 2.5 eV, 5.9 at 4.1 eV and 8.0 at 5.2 eV.", "Light of 589 nm lies above the direct gap, so the index there is the real part of a complex one, which we haven't tested and which can change fast with the wavelength. The mean index doesn't rise from 656 nm to 486, where it is 3.52 and 2.94, so it has no Abbe number.", "Sunlight (AM1.5G) offers 40.3 mA/cm² above the band gap of 1.19 eV, of which a film 500 nm thick on a mirror, with no reflection at its front, absorbs 40.2. With only the radiative loss of a perfect absorber with that gap, a film's efficiency would be 33.3%. That is as uncertain as the absorption near the edge.", "The shift exceeds the gap that it corrects, so the strength of the absorption near the edge is uncertain. Where that absorption is strong, the index is uncertain too, even at long wavelengths. In a magnet one shift for all transitions is crude, and those within an ion's own shell, which colour many such crystals, are missing. With Pu, spin–orbit coupling could lower the edge by anything from almost nothing to about 1.2 eV, and no value from this spectrum is corrected for that. If p, d or f levels of Pu form a band edge, spin–orbit coupling mixes them, which can brighten a weak or forbidden transition, though not one that parity forbids, and can shrink the spread between polarisations. r²SCAN misplaces the f levels of Pu, so the transitions from or to them are unreliable.", "The remaining notes are on the crystal's structure and ground state.", "The crystal lies 8 meV per atom above another structure of this formula, one built by analogy with a form of SrCeN₂, in space group R-3m.", "The ground state's moments on plutonium are the spins alone, without the orbital moments that spin–orbit coupling brings. The real moments on plutonium, and their order, may be quite different, or they may vanish.", "The gap depends on the magnetic order: on the k-points of the final runs in r²SCAN, an order with opposed spins at +4.3 meV per Pu has a gap about 0.3 eV wider than the given order's."]}, "run_times": {"this_property": ["HSE06 single point, 2 runs (8 atoms, 72 k-points, spin-polarised): 42 s to 2.7 min each on 16 vCPUs (Intel Xeon).", "PBEsol+U single point, 2 runs (8 atoms, 32 k-points, spin-polarised): 9 to 12 s each on 4 vCPUs (Intel Xeon).", "PBEsol+U search for the lowest filling of the orbitals (8 atoms, 32 k-points, spin-polarised, light settings): 1.9 min on 4 vCPUs (Intel Xeon).", "r²SCAN single point with independent-particle optics, 2 runs (8 atoms, 484 k-points, spin-polarised): 62 s (1 k-point for the optics, 45 empty bands) and 11 min (62 empty bands, k·p interpolation between the k-points) on 4 vCPUs (Intel Xeon).", "Together these used 1.8 vCPU-hours."]}}